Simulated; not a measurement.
{"series": "The residual resistivity of aluminides with Re on sites of the other element, about 3 for each 100 of all the crystal's sites", "what_changes": "the host", "about": "These values are gathered from the members' own records, and the series may have further members that aren't given here. A pair of members is compared in the methods that have both. The methods disagree on it if two put it in opposite orders, each by more than any stated margin, and it's otherwise too close to tell if one is within that margin. Signs are counted likewise. A percentage is null where the mean size is within the margin. Agreement between methods doesn't show that they're right.", "quantities": [{"quantity": "the residual resistivity, in µΩ·cm", "methods_and_checks": ["The Kubo–Greenwood formula on plane-wave DFT in VASP, with our own extrapolation from an added scattering rate η to none, in three random supercells of about 200 sites, with their atoms at rest after relaxations by a learned potential and then PBEsol. The cells' scatter leaves a value unsure by several per cent or more, in all the methods alike, so close members' order is unsure. We didn't calculate whether a crystal would hold so much disorder. We compared about 680 of our results with about 3 defects for each 100 sites, in PBEsol, with the dilute limit by another method and program, which they needn't match exactly. In hosts with ample carriers, about 530 defects with no spin gave a median of 0.99 times that limit, with four fifths between 0.78 and 1.22 times, and all between 0.3 and 2.5. Another 70 weak scatterers, whose limit is under 5 µΩ·cm, gave 0.8 to 2.3 times, and 34 that were run with spin 0.2 to 1.9. In semimetals and other hosts with few carriers, 46 gave 0.1 to 3.3 times. That leaves out the cases that we call unresolved and ten whose guests lay in another place, and no larger amount was compared. The functionals share these errors, so their spread is no bound on them. This method narrowly passed its lab check on crystals. r²SCAN (or PBEsol, for three with moments) was off by a factor of 1.32 on average, where our limit for passing is 1.35, against the measured residual resistivities of 21 crystals with 2 to 26% of vacancies or solutes. It gave 0.6 to 1.3 times the measured value, but 3.5 times for one nitride whose perfect crystal is unstable. It put in the right order all ten pairs that differ only in amount, and whose measured values differ by over 20%. None had interstitials or exchanged atoms, and none was of NiAl, TiN, Ru, Mo, Rh or Ir."], "members": [{"member": "CuAl2 (θ phase), with 2.9 for each 100 of all its sites, which is 9% of its Cu sites", "r²SCAN": 35.3, "PBEsol": 33.9, "LDA": 33.2}, {"member": "NiAl (CsCl type), with 2.8 for each 100 of all its sites, which is 6% of its Ni sites", "r²SCAN": 24.1, "PBEsol": 25.0, "LDA": 25.4}], "agreement": {"margin": 2.0, "all methods": {"on_each_member's_sign": {"agree": 2, "disagree": 0}, "on_each_pair's_order": {"agree": 1, "disagree": 0}}, "PBEsol against r²SCAN": {"on_each_member's_sign": {"agree": 2, "disagree": 0}, "on_each_pair's_order": {"agree": 1, "disagree": 0}, "mean_difference": -0.25, "mean_absolute_difference_as_percent_of_the_mean_size": 3.9, "mean_absolute_difference_in_changes_between_members_as_percent_of_their_mean_size": 20.5}, "LDA against r²SCAN": {"on_each_member's_sign": {"agree": 2, "disagree": 0}, "on_each_pair's_order": {"agree": 1, "disagree": 0}, "mean_difference": -0.4, "mean_absolute_difference_as_percent_of_the_mean_size": 5.7, "mean_absolute_difference_in_changes_between_members_as_percent_of_their_mean_size": 30.4}}}]}